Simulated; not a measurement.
{"material": "amorphous SiO₂/largely crystalline HfO₂ with an oxide layer of 50% Ce and 50% Ge", "family": "dipole layers between amorphous silica and largely crystalline hafnia", "design": {"dopant": "Ge", "codopant": "Ce", "share": 50}, "added_cations_1e14_per_cm2": {"Ce": 3.63, "Ge": 3.63}, "method": "Learned potentials made this structure. NEP89 quenched the two films, and PET-MAD relaxed them, and then, with every mass set to 25 u, melted the middle of the stack at 5000 K, held it at 3200 K for 4.5 ps, cooled it to 1400 K in 9 ps and then to 100 K, and relaxed it. r²SCAN at 500 eV (PAW, Γ point, dipole correction) then relaxed it for up to 12 steps, towards 0.12 eV/Å. Atoms tagged 0 stayed where the potentials put them, and those tagged 2 moved as one body. The undoped stacks' and crystalline oxides' values were calculated beforehand in the DFT code, with the same PAW files. A threshold shift is the vacuum step of a blank, which is the same stack with a layer of HfO₂, less this stack's.", "check_against_measurements": "This method missed its check: for six elements, differences between mean shifts were 0.32 V off, where 0.25 was allowed and predicting no change gives 0.44. That supports a large change's direction, and not its size. The other quantities are unchecked. No measured shift was compared for Ce. No measured shift was compared for Ge.", "limits": "There is no silicon channel, gate metal or fixed charge, and the layer was put at the interface by hand. The potentials have no explicit long-range electrostatics. PET-MAD's energies favour large dipoles more than r²SCAN's do, so it probably exaggerates differences between layers. The slab's free faces can set its gap. The melt's height is fixed by an assumed volume for each oxide, which the added thickness mostly repeats.", "note": "This is one small glass. Its step scatters from glass to glass by 0.6 to 1.2 V, depending on the layer, so only the mean of many is a prediction. A state's shares are as the DFT code divides it among the atoms, and another division would give other shares.", "zero_of_the_shifts": "The blank only adds HfO₂ to HfO₂, which should shift nothing, yet its vacuum step lies 0.26 ± 0.05 V from that of the stack with no layer, for an unknown cause. So the zero of these shifts is unsure by about that much, and those from the blank were mostly more negative than the measured ones.", "threshold_shift_of_all_cells_V": {"mean": -0.392, "standard_error": 0.061, "cells": 122, "mean_from_the_stack_with_no_layer": -0.126}, "r2SCAN": {"vacuum_step_hafnia_less_silica_eV": -1.074, "slab_gap_eV": 0.966, "highest_filled_state_shares": {"O": 0.95, "Si": 0.0, "Hf": 0.05, "Ce": 0.0, "Ge": 0.0}, "lowest_empty_state_shares": {"O": 0.04, "Si": 0.0, "Hf": 0.0, "Ce": 0.96, "Ge": 0.0}, "threshold_shift_V": -0.606, "largest_force_left_eV_per_angstrom": 0.937, "dopants": {"Ce": {"effective_coordination_number": 5.19, "oxygen_bond_angstrom": 2.264, "share_of_its_oxygens_on_Si": 0.26, "share_of_its_oxygens_on_Hf": 0.68}, "Ge": {"effective_coordination_number": 4.19, "oxygen_bond_angstrom": 1.773, "share_of_its_oxygens_on_Si": 0.33, "share_of_its_oxygens_on_Hf": 0.47}}, "Si_O_Si_bridges": 41, "oxygens_on_one_Si": 14, "O_O_bonds": 0}, "structure_from_the_learned_potentials": {"cell_angstrom": [10.5, 10.5, 30.0], "elements": "O O Si O O Si O Si Si O O O Si O O O O O O O O O O Si O O O O O Si Si O Si Si O O O O Si O O O O Si Si O Si Si Si O O Si Si O Si O O O Si O O O Si O Si O O Si O O O Si O O Hf O O O Hf O Hf O O O O O O Hf O O Hf O O O O O Hf O Hf O Hf O Hf O Hf Hf O Hf Hf Hf O Hf O O Hf O O Hf O Hf O Hf O O O O O O O O Hf Hf O Hf O O O O Hf O Hf O O O Ce O Ge O O O Ge O O Ce O Ge Ge O O O O O Ce O Ce O O O", "tags": "101110010000011110111100011001100101111000100010100000101101001000011010121221211211122112111121122211222212222121212122112212211112111222211212111111111111111111111111", "positions_angstrom": [[8.038, 8.891, 17.187], [4.267, 9.809, 9.091], [8.808, 0.551, 11.871], [3.174, 9.966, 20.004], [0.824, 3.82, 11.886], [1.011, 0.326, 7.044], [6.202, 9.382, 7.171], [2.869, 0.676, 11.855], [4.406, 6.244, 7.512], [1.91, 1.123, 5.942], [3.037, 5.492, 7.903], [6.726, 3.792, 5.483], [10.164, 8.204, 6.931], [1.01, 6.242, 10.431], [10.153, 1.357, 11.42], [9.476, 7.834, 13.884], [7.53, 1.592, 11.694], [7.624, 4.59, 7.901], [2.371, 9.773, 11.061], [4.94, 5.453, 13.641], [8.816, 0.02, 13.395], [7.144, 8.459, 14.641], [8.337, 10.475, 8.161], [10.288, 6.881, 9.472], [7.386, 8.302, 9.21], [1.935, 3.943, 9.629], [8.787, 9.882, 10.766], [5.408, 3.419, 7.765], [9.9, 5.67, 8.466], [7.908, 7.671, 13.432], [6.425, 5.203, 14.24], [10.489, 1.35, 7.749], [3.357, 1.663, 6.469], [1.675, 4.829, 10.935], [8.288, 2.269, 6.829], [8.648, 3.978, 11.532], [3.046, 5.061, 11.818], [1.789, 1.487, 12.777], [8.139, 8.419, 10.639], [9.252, 4.658, 5.979], [2.946, 2.609, 7.75], [0.332, 9.541, 6.318], [7.408, 6.154, 13.402], [2.288, 4.052, 8.078], [7.985, 3.82, 6.511], [8.599, 2.178, 9.465], [7.813, 2.866, 10.703], [4.647, 9.438, 7.55], [2.848, 10.42, 9.601], [0.233, 6.815, 6.296], [1.908, 10.267, 8.268], [6.268, 4.406, 8.754], [8.918, 1.454, 8.068], [4.84, 5.424, 6.147], [10.402, 4.636, 17.674], [10.433, 8.205, 8.545], [3.677, 3.278, 14.023], [6.498, 3.674, 10.166], [7.622, 9.087, 7.824], [9.21, 7.213, 10.614], [4.16, 0.255, 6.697], [5.475, 5.844, 8.721], [0.453, 2.332, 12.425], [4.175, 7.852, 7.303], [10.364, 5.351, 6.934], [8.543, 8.26, 6.772], [1.026, 4.237, 7.077], [3.489, 4.785, 13.356], [7.135, 3.764, 13.866], [4.233, 2.712, 5.553], [2.283, 5.254, 14.363], [5.255, 3.833, 6.168], [9.135, 1.217, 17.116], [6.622, 0.807, 24.457], [6.98, 2.544, 20.399], [6.625, 4.307, 24.467], [1.371, 0.805, 24.457], [5.376, 4.287, 20.858], [2.666, 9.548, 24.088], [0.493, 0.848, 20.854], [4.135, 8.071, 19.476], [9.392, 2.555, 22.698], [5.477, 0.873, 20.816], [0.61, 10.385, 16.17], [8.001, 8.094, 19.988], [9.064, 7.807, 24.509], [6.67, 6.054, 22.505], [2.566, 3.647, 15.788], [3.334, 2.513, 19.69], [6.667, 9.557, 22.5], [6.898, 9.766, 20.426], [7.988, 4.288, 20.557], [0.405, 8.855, 18.569], [5.533, 7.933, 20.922], [6.671, 2.564, 22.503], [6.45, 1.555, 18.516], [6.781, 5.808, 20.19], [1.419, 6.051, 22.505], [2.669, 2.551, 24.091], [6.623, 7.808, 24.458], [4.188, 4.398, 19.057], [10.322, 5.902, 18.742], [7.918, 9.554, 24.084], [4.139, 9.55, 22.698], [0.005, 0.805, 22.984], [7.919, 2.553, 24.088], [2.414, 7.571, 20.255], [7.919, 6.054, 24.09], [2.668, 6.049, 24.093], [0.004, 7.804, 22.984], [3.812, 7.801, 24.515], [1.036, 6.058, 20.449], [3.817, 4.299, 24.517], [6.339, 4.173, 18.651], [5.253, 7.801, 22.987], [0.046, 7.838, 20.912], [4.141, 6.052, 22.704], [9.133, 7.694, 18.392], [1.37, 7.801, 24.46], [0.008, 4.304, 22.988], [3.816, 1.709, 16.299], [1.227, 9.492, 20.319], [9.063, 0.802, 24.508], [9.39, 9.555, 22.692], [6.461, 5.645, 15.825], [3.811, 0.796, 24.511], [1.421, 2.561, 22.504], [3.4, 8.627, 17.585], [0.281, 4.201, 20.934], [1.05, 2.452, 15.959], [0.478, 6.456, 14.906], [5.258, 4.304, 22.991], [5.628, 9.463, 18.732], [1.319, 2.603, 20.194], [0.311, 3.212, 18.41], [4.144, 2.554, 22.704], [1.417, 9.552, 22.501], [9.067, 4.302, 24.511], [5.253, 0.802, 22.985], [7.6, 6.251, 18.23], [1.556, 8.738, 16.76], [1.374, 4.304, 24.466], [1.509, 0.969, 18.514], [9.391, 6.054, 22.701], [4.93, 1.24, 14.647], [7.338, 8.235, 12.017], [8.826, 3.964, 13.291], [10.26, 7.565, 16.479], [1.854, 7.885, 15.044], [9.787, 5.199, 13.966], [7.236, 4.726, 17.189], [4.637, 9.646, 15.334], [6.873, 3.126, 16.328], [5.836, 8.607, 16.453], [9.872, 2.572, 13.631], [7.403, 1.651, 17.049], [0.431, 1.439, 17.199], [3.11, 1.376, 10.358], [4.925, 6.292, 19.015], [8.983, 4.438, 16.943], [2.396, 4.876, 19.666], [3.761, 4.271, 17.157], [9.01, 9.717, 15.344], [4.167, 0.547, 12.796], [4.122, 0.8, 18.652], [0.981, 5.082, 16.517], [6.877, 0.444, 15.873], [8.08, 0.873, 20.467]]}, "structure_after_r2SCAN": {"cell_angstrom": [10.5, 10.5, 30.0], "elements": "O O Si O O Si O Si Si O O O Si O O O O O O O O O O Si O O O O O Si Si O Si Si O O O O Si O O O O Si Si O Si Si Si O O Si Si O Si O O O Si O O O Si O Si O O Si O O O Si O O Hf O O O Hf O Hf O O O O O O Hf O O Hf O O O O O Hf O Hf O Hf O Hf O Hf Hf O Hf Hf Hf O Hf O O Hf O O Hf O Hf O Hf O O O O O O O O Hf Hf O Hf O O O O Hf O Hf O O O Ce O Ge O O O Ge O O Ce O Ge Ge O O O O O Ce O Ce O O O", "tags": "101110010000011110111100011001100101111000100010100000101101001000011010121221211211122112111121122211222212222121212122112212211112111222211212111111111111111111111111", "positions_angstrom": [[7.852, 9.212, 17.215], [4.267, 9.809, 9.091], [8.764, 0.578, 11.822], [2.924, 10.38, 19.61], [0.757, 3.894, 11.867], [1.011, 0.326, 7.044], [6.202, 9.382, 7.171], [2.788, 0.744, 11.828], [4.406, 6.244, 7.512], [1.91, 1.123, 5.942], [3.037, 5.492, 7.903], [6.726, 3.792, 5.483], [10.164, 8.204, 6.931], [1.025, 6.277, 10.399], [10.101, 1.41, 11.418], [9.3, 7.986, 13.873], [7.466, 1.588, 11.637], [7.624, 4.59, 7.901], [2.332, 9.83, 11.052], [4.818, 5.626, 13.656], [8.733, 0.087, 13.356], [6.976, 8.657, 14.648], [8.337, 10.475, 8.161], [10.288, 6.881, 9.472], [7.386, 8.302, 9.21], [1.898, 3.945, 9.621], [8.825, 9.885, 10.744], [5.408, 3.419, 7.765], [9.9, 5.67, 8.466], [7.728, 7.859, 13.436], [6.31, 5.38, 14.238], [10.489, 1.35, 7.749], [3.357, 1.663, 6.469], [1.644, 4.854, 10.906], [8.288, 2.269, 6.829], [8.57, 4.004, 11.51], [3.029, 5.096, 11.753], [1.708, 1.572, 12.74], [8.138, 8.435, 10.635], [9.252, 4.658, 5.979], [2.946, 2.609, 7.75], [0.332, 9.541, 6.318], [7.254, 6.344, 13.381], [2.288, 4.052, 8.078], [7.985, 3.82, 6.511], [8.599, 2.178, 9.465], [7.776, 2.869, 10.676], [4.647, 9.438, 7.55], [2.851, 10.442, 9.596], [0.233, 6.815, 6.296], [1.908, 10.267, 8.268], [6.268, 4.406, 8.754], [8.918, 1.454, 8.068], [4.84, 5.424, 6.147], [10.327, 5.135, 17.58], [10.433, 8.205, 8.545], [3.552, 3.449, 14.028], [6.451, 3.657, 10.154], [7.622, 9.087, 7.824], [9.203, 7.222, 10.62], [4.16, 0.255, 6.697], [5.475, 5.844, 8.721], [0.36, 2.42, 12.419], [4.175, 7.852, 7.303], [10.364, 5.351, 6.934], [8.543, 8.26, 6.772], [1.026, 4.237, 7.077], [3.387, 4.939, 13.321], [7.007, 3.939, 13.826], [4.233, 2.712, 5.553], [2.15, 5.465, 14.254], [5.255, 3.833, 6.168], [9.047, 1.394, 17.098], [6.3, 1.35, 24.312], [6.777, 3.07, 20.305], [6.303, 4.849, 24.322], [1.049, 1.348, 24.313], [5.131, 4.89, 20.729], [2.344, 10.09, 23.944], [0.182, 1.337, 20.742], [3.74, 8.316, 19.381], [9.07, 3.098, 22.553], [5.138, 1.385, 20.645], [0.564, 10.654, 15.986], [7.643, 8.46, 19.945], [8.742, 8.35, 24.365], [6.348, 6.596, 22.36], [2.432, 3.952, 15.748], [3.026, 3.245, 19.573], [6.345, 10.1, 22.355], [6.554, 10.214, 20.273], [7.788, 4.784, 20.509], [0.29, 9.311, 18.392], [5.175, 8.409, 20.792], [6.349, 3.106, 22.358], [6.329, 1.812, 18.422], [6.624, 6.386, 20.124], [1.097, 6.594, 22.36], [2.347, 3.094, 23.946], [6.301, 8.351, 24.314], [4.085, 4.995, 18.909], [10.325, 6.411, 18.636], [7.596, 10.096, 23.939], [3.817, 10.092, 22.553], [-0.317, 1.348, 22.839], [7.597, 3.096, 23.943], [2.167, 8.339, 20.59], [7.597, 6.596, 23.945], [2.346, 6.591, 23.948], [-0.318, 8.346, 22.839], [3.49, 8.344, 24.37], [0.996, 6.687, 20.321], [3.495, 4.842, 24.372], [6.168, 4.537, 18.569], [4.931, 8.344, 22.842], [-0.292, 8.314, 20.632], [3.819, 6.594, 22.56], [9.038, 8.104, 18.473], [1.048, 8.343, 24.315], [-0.314, 4.847, 22.843], [3.654, 1.987, 16.321], [0.982, 10.055, 20.172], [8.741, 1.344, 24.364], [9.068, 10.098, 22.547], [6.34, 5.892, 15.814], [3.489, 1.338, 24.366], [1.099, 3.104, 22.359], [3.179, 8.623, 17.427], [0.331, 4.819, 20.771], [0.871, 2.804, 15.916], [0.27, 6.684, 14.811], [4.936, 4.846, 22.847], [5.284, 9.817, 18.589], [1.055, 3.083, 20.084], [0.182, 3.794, 18.398], [3.822, 3.096, 22.559], [1.095, 10.095, 22.356], [8.745, 4.845, 24.366], [4.931, 1.344, 22.84], [7.63, 6.579, 18.21], [1.401, 8.937, 16.594], [1.052, 4.846, 24.321], [1.282, 1.461, 18.466], [9.069, 6.597, 22.556], [4.797, 1.402, 14.658], [7.247, 8.377, 11.97], [8.717, 4.064, 13.263], [10.059, 7.89, 16.411], [1.611, 8.122, 14.852], [9.673, 5.329, 13.877], [7.215, 5.067, 17.17], [4.516, 9.895, 15.474], [6.99, 3.453, 16.335], [5.696, 8.666, 16.581], [9.765, 2.668, 13.611], [7.341, 1.907, 16.979], [0.325, 1.64, 17.023], [3.112, 1.404, 10.337], [5.054, 6.852, 18.716], [8.96, 4.988, 16.758], [2.697, 6.323, 19.417], [3.663, 4.609, 17.067], [8.858, 9.89, 15.33], [4.044, 0.64, 12.837], [3.977, 1.365, 18.605], [0.943, 5.5, 16.448], [6.817, 0.776, 15.744], [7.755, 1.322, 20.472]]}, "run_times": ["melt and quench of 2 cells with the learned potential PET-MAD, 64 runs (168 atoms): 2,917 to 5,629 s each on 4 vCPUs (AMD EPYC, Intel Xeon).", "r²SCAN relaxation, 128 runs (168 atoms): 474 to 12,619 s each on 16 vCPUs (AMD EPYC, Intel Xeon).", "HSE06 single point, 4 runs (168 atoms): 518 to 1,249 s each on 16 vCPUs (AMD EPYC, Intel Xeon)."]}